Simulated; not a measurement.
{"property": "hyperfine couplings of a paramagnetic defect, as ESR and ENDOR would see them", "host": "zinc-blende GaP", "formula": "GaP", "defect": "Zn on a site of Ga next to Zn on a site of Ga", "symbol": "Zn_Ga–Zn_Ga", "charge": -1, "spin_S": "1/2", "method": "Every coupling is calculated by DFT, and not measured, in the plane-wave PAW program VASP 6.6.1 (a patched build), with the tensors as in Szász, Hornos, Marsman and Gali (Phys. Rev. B 88, 075202). Each is under its method's name: the screened hybrid HSE06; DD-PBE0, an unscreened hybrid with a share of 1/ε∞ = 0.107 of exact exchange (with ε∞ from r²SCAN in our DFT code); the meta-GGA r²SCAN; or the GGA PBEsol. With less exact exchange a trapped carrier tends to spread further. The cell has 216 sites, on r²SCAN's lattice from our DFT code, with one mean-value k-point, a cutoff of 400 eV and the PAW files Ga_GW, P_GW and Zn_GW. The starting structure and the spin came from an earlier search over sites, shapes and spins, in r²SCAN and HSE06 in our DFT code. HSE06 relaxed it at that spin, aiming at forces under 0.05 eV/Å. Each method was then made self-consistent at that one structure and spin, from HSE06's orbitals. To show the one k-point's error, which is probably smaller in the hybrids, PBEsol was also run on a 2×2×2 Monkhorst–Pack mesh. It leaves out the frozen core's polarisation at Ga, P and Zn. No quadrupole coupling is given for Ga, as the field gradient there depends too much on the PAW file or on spin–orbit coupling. The calculation is scalar-relativistic, with no spin–orbit coupling, and so has no g shift and no orbital term. It has no vibrations either. Nuclear spins, moments and abundances are from EasySpin's table, after Stone (IAEA INDC(NDS)-0658 and 0650). For Zn the quadrupole moment is from Stone's later table (INDC(NDS)-0833).", "lab_check": "For nuclei other than transition-metal guests' own, the method passed its check against 73 measured couplings of 45 centres: HSE06's median error in a coupling's size was 7%, with 65 within 30%. DD-PBE0's was 7%, r²SCAN's 10% and PBEsol's 19%. HSE06's median error in 16 measured quadrupole couplings' sizes was 8%, and 58 of 71 centres had the point group of their source's model. Signs weren't checked, and many of the measured values were read from abstracts or from others' tables. Another 8 measured centres have no finished calculation.", "known_error": "In tests in HSE06 on a few centres, the largest coupling of the atom with the most spin changed by up to 7% in a cell twice as large (5 centres, in SiC, AlN, Si₃N₄ and HfO₂), by up to 3% with a higher cutoff and finer grids (9 centres), and by under 1% when relaxed further (10). In the first two of those tests, weaker couplings changed by up to 11% and 6%. All of those were at the Γ point. For five more centres in smaller cells of InGaZnO₄, In₂O₃ and ZnO, three of them at a mean-value point, the higher cutoff and finer grids changed none by over 4%. In narrower gaps the spin reaches further, and the errors are larger: for Se⁺ in Si, in PBEsol, 512 sites on a mesh changed the nearest Si's coupling by about 20%, and a weaker one by over a factor of two. Each PAW file was tested on a few small radicals or free ions, against all-electron X2C in PySCF in the same functional, with the coupling's operator by our own code. Each isotope below has VASP's error in a for the worst test with s-like spin, and for the worst with pure p or d spin, whose a comes from polarisation alone, where there was such a test. Those errors are percentages of the all-electron HSE06 value, and a positive one lies on the side away from zero. With p or d spin, much of r²SCAN's and PBEsol's difference from HSE06 in a is this error in the core's treatment, so b and the atoms' spins compare the functionals more fairly. The field gradients weren't tested in that way. Quadrupole couplings of B, Zn, Ga, Ge and In may be somewhat off. Searching 61 defects again, with three times the random moves, found a lower state at 7 of their 183 stable charges (4%).", "definitions": "Couplings are for H = S·A·I, with the state's whole spin S, and include the sign of the isotope's magnetic moment. The isotropic part a is the contact term. The axial part b is half of the dipolar principal value of largest size, so an axial tensor has a + 2b along its axis and a − b across it. At g = 2, 28.0 MHz splits a line by 1 mT. Vzz is the electric field gradient's principal value of largest size, and η is |Vxx − Vyy|/|Vzz|. In the methods other than HSE06, b and Vzz are from the principal values whose axes lie nearest to HSE06's. An atom's spin is the net spin, in electrons, of all the space that is nearer to it than to any other atom, so a vacancy's is shared among its neighbours. The parts by angular momentum are those within its PAW sphere, which misses much of a diffuse orbital and can take in some of a neighbour's. Places are in Å from the defect's middle. They and the axes are in the Cartesian frame of the primitive cell below. A small v is a vacancy.", "notes": ["In HSE06 16% of the net spin lies on the half of the cell's atoms that are furthest from the defect and from its main spins, so its couplings probably depend on the cell's size.", "In PBEsol on the mesh a level is partly filled, or a filled one lies above an empty one, so there the state isn't a gapped ground state at this spin."], "structure_in_HSE06": {"in_words": "One Zn lies on a 4-fold site of Ga, with 4 P at 2.35 to 2.39 Å. One Zn lies on a 4-fold site of Ga, with 4 P at 2.35 to 2.39 Å. Those two atoms are 3.80 Å apart.", "atoms_as_element_x_y_z_spin": ["Zn -1.34 0.00 1.34 0.03", "Zn 1.34 0.00 -1.34 0.03", "P -0.02 1.33 -2.72 0.01", "P 0.01 1.33 2.72 0.01", "P 2.72 1.33 0.02 0.01", "P -2.72 1.33 -0.01 0.01", "P 0.00 -1.44 0.00 0.24", "P 2.70 -1.42 -2.70 0.09", "P -2.71 -1.42 2.70 0.09"]}, "spin_on_all_atoms_by_element": {"HSE06": {"Ga": 0.06, "P": 0.87, "Zn": 0.07}, "DD-PBE0": {"Ga": 0.08, "P": 0.86, "Zn": 0.06}, "r²SCAN": {"Ga": 0.07, "P": 0.87, "Zn": 0.06}, "PBEsol": {"Ga": 0.11, "P": 0.83, "Zn": 0.06}, "PBEsol on the mesh": {"Ga": 0.11, "P": 0.83, "Zn": 0.05}}, "isotopes": {"⁶⁷Zn": {"I": "5/2", "γ/2π_MHz/T": 2.669, "Q_barn": 0.122, "natural_abundance_percent": 4.1, "tests_on_radicals": {"with s-like spin": {"all_electron_a_in_HSE06_MHz": 577, "VASP's_error_percent": {"HSE06": -2, "r²SCAN": -1, "PBEsol": 0}}, "VASP's_error_in_b_in_HSE06_percent": 3}}, "³¹P": {"I": "1/2", "γ/2π_MHz/T": 17.251, "natural_abundance_percent": 100.0, "tests_on_radicals": {"with s-like spin": {"all_electron_a_in_HSE06_MHz": 1159, "VASP's_error_percent": {"HSE06": 2, "r²SCAN": -4, "PBEsol": 3}}, "with pure p spin": {"all_electron_a_in_HSE06_MHz": 131, "VASP's_error_percent": {"HSE06": 14, "r²SCAN": -21, "PBEsol": 31}}, "VASP's_error_in_b_in_HSE06_percent": -1}}, "⁶⁹Ga": {"I": "3/2", "γ/2π_MHz/T": 10.248, "Q_barn": 0.171, "natural_abundance_percent": 60.108, "tests_on_radicals": {"with s-like spin": {"all_electron_a_in_HSE06_MHz": 1783, "VASP's_error_percent": {"HSE06": 1, "r²SCAN": -4, "PBEsol": 1}}, "with pure p spin": {"all_electron_a_in_HSE06_MHz": -310, "VASP's_error_percent": {"HSE06": 6, "r²SCAN": 39, "PBEsol": 2}}, "VASP's_error_in_b_in_HSE06_percent": 3}}}, "about_the_shells": "No symmetry was imposed on the runs. The approximate point group has those of the crystal's operations that keep the nearby atoms within 0.07 Å (0.2 Å in a flexible network, if its bonds match), and the main spins and their couplings within 15%, in HSE06 or on a mesh if one was run. Spins and tensors are averaged over it, since the supercell and its k-point often have less symmetry than the defect. Where they split like nuclei by more than that, the group found is too low. A shell is the nuclei of one element that lie about as far from the defect's middle and whose principal values match within about 5% of the largest, by symmetry or by chance. Its values are their mean, and its place, neighbours and axis are those of one of them. Only the defect's own atoms, those with the most spin and the most strongly coupled are given, and none that lies nearly as close to the defect's image in the next cell. The values are for one frozen structure, whose spin can be gathered on fewer atoms than ESR finds. A real centre that hops or tunnels between like distortions shows their average, and one on another of the host's sites may differ.", "approximate_point_group": "C2v", "shells": [{"nucleus": "⁶⁷Zn", "count": 2, "role": "the defect's own", "place_Å": "-1.34 0.00 1.34", "from_the_nearest_atom_with_the_most_spin_Å": 2.39, "neighbours": "4 P at 2.35 to 2.39 Å", "spin_on_each_atom": {"HSE06": 0.034, "DD-PBE0": 0.031, "r²SCAN": 0.031, "PBEsol": 0.028, "PBEsol on the mesh": 0.026}, "spin_in_its_sphere_in_HSE06": {"s": -0.003, "p": 0.015, "d": 0.011}, "isotropic_a_MHz": {"HSE06": -15.9, "DD-PBE0": -10.8, "r²SCAN": -10.6, "PBEsol": -4.53, "PBEsol on the mesh": -4.2}, "axial_b_MHz": {"HSE06": 3.68, "DD-PBE0": 3.13, "r²SCAN": 3.05, "PBEsol": 2.52, "PBEsol on the mesh": 2.1}, "principal_values_in_HSE06_MHz": [-21.1, -18.1, -8.56], "axis_of_b_in_HSE06": "-0.68 0.30 0.68", "quadrupole_coupling_eQVzz/h_MHz": {"HSE06": 9.06, "DD-PBE0": 7.82, "r²SCAN": 7.68, "PBEsol": 6.5, "PBEsol on the mesh": 5.86}, "η_in_HSE06": 0.5}, {"nucleus": "³¹P", "count": 1, "role": "the one with the most spin in HSE06", "place_Å": "0.00 -1.44 0.00", "neighbours": "2 Ga at 2.32 Å and 2 Zn at 2.39 Å", "spin_on_each_atom": {"HSE06": 0.236, "DD-PBE0": 0.186, "r²SCAN": 0.182, "PBEsol": 0.139, "PBEsol on the mesh": 0.126}, "spin_in_its_sphere_in_HSE06": {"s": 0.004, "p": 0.143, "d": 0.001}, "isotropic_a_MHz": {"HSE06": 39.1, "DD-PBE0": 27.5, "r²SCAN": 64.7, "PBEsol": 30.6, "PBEsol on the mesh": 29.8}, "axial_b_MHz": {"HSE06": 93.4, "DD-PBE0": 73.8, "r²SCAN": 70.3, "PBEsol": 54.2}, "principal_values_in_HSE06_MHz": [226, -55.5, -53.0], "axis_of_b_in_HSE06": "-0.71 0.00 0.71"}, {"nucleus": "³¹P", "count": 2, "place_Å": "2.70 -1.42 -2.70", "from_the_nearest_atom_with_the_most_spin_Å": 3.82, "neighbours": "3 Ga at 2.34 to 2.36 Å and 1 Zn at 2.39 Å", "spin_on_each_atom": {"HSE06": 0.094, "DD-PBE0": 0.082, "r²SCAN": 0.082, "PBEsol": 0.068, "PBEsol on the mesh": 0.059}, "spin_in_its_sphere_in_HSE06": {"s": 0.004, "p": 0.058}, "isotropic_a_MHz": {"HSE06": 55.6, "DD-PBE0": 43.7, "r²SCAN": 63.7, "PBEsol": 39.9, "PBEsol on the mesh": 35.1}, "axial_b_MHz": {"HSE06": 37.8, "DD-PBE0": 32.9, "r²SCAN": 31.7, "PBEsol": 26.6, "PBEsol on the mesh": 21.2}, "principal_values_in_HSE06_MHz": [131, 18.4, 17.1], "axis_of_b_in_HSE06": "-0.68 0.29 0.68"}, {"nucleus": "⁶⁹Ga", "count": 2, "place_Å": "-1.35 -2.76 -1.35", "from_the_nearest_atom_with_the_most_spin_Å": 2.32, "neighbours": "4 P at 2.32 to 2.37 Å", "spin_on_each_atom": {"HSE06": -0.001, "DD-PBE0": 0.0, "r²SCAN": -0.001, "PBEsol": 0.002, "PBEsol on the mesh": 0.003}, "spin_in_its_sphere_in_HSE06": {"s": -0.003, "p": -0.005, "d": 0.007}, "isotropic_a_MHz": {"HSE06": -38.7, "DD-PBE0": -29.3, "r²SCAN": -29.6, "PBEsol": -19.7, "PBEsol on the mesh": -17.9}, "axial_b_MHz": {"HSE06": -0.85, "DD-PBE0": -0.75, "r²SCAN": -0.98, "PBEsol": -0.71, "PBEsol on the mesh": -0.64}, "principal_values_in_HSE06_MHz": [-40.4, -38.2, -37.6], "axis_of_b_in_HSE06": "0.64 0.44 0.64"}, {"nucleus": "³¹P", "count": 2, "place_Å": "5.44 -1.40 -5.44", "from_the_nearest_atom_with_the_most_spin_Å": 7.7, "neighbours": "4 Ga at 2.36 to 2.38 Å", "spin_on_each_atom": {"HSE06": 0.026, "DD-PBE0": 0.026, "r²SCAN": 0.026, "PBEsol": 0.024, "PBEsol on the mesh": 0.017}, "spin_in_its_sphere_in_HSE06": {"s": 0.001, "p": 0.017}, "isotropic_a_MHz": {"HSE06": 9.81, "DD-PBE0": 7.85, "r²SCAN": 16.4, "PBEsol": 9.16, "PBEsol on the mesh": 8.05}, "axial_b_MHz": {"PBEsol": 10.1, "PBEsol on the mesh": 6.66}, "principal_values_in_HSE06_MHz": [32.7, -1.85, -1.44], "axis_of_b_in_HSE06": "-0.69 0.19 0.69"}, {"nucleus": "³¹P", "count": 4, "place_Å": "0.00 -4.14 -2.73", "from_the_nearest_atom_with_the_most_spin_Å": 3.84, "neighbours": "4 Ga at 2.35 to 2.37 Å", "spin_on_each_atom": {"HSE06": 0.018, "DD-PBE0": 0.018, "r²SCAN": 0.018, "PBEsol": 0.016, "PBEsol on the mesh": 0.015}, "spin_in_its_sphere_in_HSE06": {"p": 0.012}, "isotropic_a_MHz": {"HSE06": 5.06, "DD-PBE0": 3.69, "r²SCAN": 9.05, "PBEsol": 4.57, "PBEsol on the mesh": 4.47}, "axial_b_MHz": {"HSE06": 8.21, "DD-PBE0": 7.71, "r²SCAN": 7.44, "PBEsol": 6.89, "PBEsol on the mesh": 5.53}, "principal_values_in_HSE06_MHz": [21.5, -3.31, -3.0], "axis_of_b_in_HSE06": "-0.61 0.36 0.71"}, {"nucleus": "⁶⁹Ga", "count": 2, "caution": "Some of these results are doubtful; see the notes after them.", "place_Å": "4.06 -0.05 -4.06", "from_the_nearest_atom_with_the_most_spin_Å": 5.91, "neighbours": "4 P at 2.36 to 2.38 Å", "spin_on_each_atom": {"HSE06": 0.01, "DD-PBE0": 0.009, "r²SCAN": 0.009, "PBEsol": 0.009, "PBEsol on the mesh": 0.007}, "spin_in_its_sphere_in_HSE06": {"s": -0.001, "p": 0.009, "d": 0.005}, "isotropic_a_MHz": {"HSE06": -15.6, "DD-PBE0": -11.0, "r²SCAN": -9.55, "PBEsol": -3.31, "PBEsol on the mesh": -0.77}, "axial_b_MHz": {"HSE06": 4.67, "DD-PBE0": 4.02, "r²SCAN": 3.78, "PBEsol": 3.35, "PBEsol on the mesh": 2.56}, "principal_values_in_HSE06_MHz": [-20.6, -19.9, -6.22], "axis_of_b_in_HSE06": "-0.63 -0.44 0.63", "notes_on_the_results": {"caution": ["Between the one k-point and the mesh, PBEsol differs by over a third in this shell's largest hyperfine coupling, so every method is rough there."]}}, {"nucleus": "⁶⁹Ga", "count": 4, "place_Å": "4.08 -2.76 -1.37", "from_the_nearest_atom_with_the_most_spin_Å": 4.5, "neighbours": "4 P at 2.34 to 2.37 Å", "spin_on_each_atom": {"HSE06": -0.001, "DD-PBE0": 0.0, "r²SCAN": -0.001, "PBEsol": 0.001, "PBEsol on the mesh": 0.001}, "spin_in_its_sphere_in_HSE06": {"s": -0.001, "p": -0.002, "d": 0.003}, "isotropic_a_MHz": {"HSE06": -19.3, "DD-PBE0": -15.5, "r²SCAN": -16.3, "PBEsol": -10.8, "PBEsol on the mesh": -9.88}, "axial_b_MHz": {"HSE06": -0.52, "DD-PBE0": -0.49, "r²SCAN": -0.62, "PBEsol": -0.48, "PBEsol on the mesh": -0.4}, "principal_values_in_HSE06_MHz": [-20.4, -19.3, -18.4]}], "agreement_between_methods": {"about": "Each is against HSE06. The overlap is 1 − Σ|s − s′|/Σ(|s| + |s′|) over all atoms, and is 1 where their spins are the same. The counts and the mean are over the shells above that have a principal value of 5 MHz or more in HSE06, and the mean is of the changes' sizes, in the principal value whose axis lies nearest to that of HSE06's largest.", "DD-PBE0": {"overlap_of_the_atoms'_spins": 0.92, "shells_with_the_same_sign_of_a": "8 of 8", "same_strongest_shell": true, "mean_change_in_the_largest_principal_value_percent": 19}, "r²SCAN": {"overlap_of_the_atoms'_spins": 0.91, "shells_with_the_same_sign_of_a": "8 of 8", "same_strongest_shell": true, "mean_change_in_the_largest_principal_value_percent": 17}, "PBEsol": {"overlap_of_the_atoms'_spins": 0.82, "shells_with_the_same_sign_of_a": "8 of 8", "same_strongest_shell": true, "mean_change_in_the_largest_principal_value_percent": 39}}, "host_crystal": {"space_group": "F-43m", "primitive_cell_Å": ["2.7260 -2.7260 0.0000", "-2.7260 0.0000 -2.7260", "2.7260 2.7260 0.0000"], "supercell_matrix": [[-3, -6, -3], [-3, 0, 3], [-3, 0, -3]], "nearest_image_Å": 16.4}, "run_times": ["a rough start in PBEsol or PBEsol+U, an HSE06 relaxation, and the couplings in HSE06 and then in the three other methods, and in PBEsol on a mesh, in VASP (216 atoms): 7,612 s on 32 vCPUs (AMD EPYC)."]}